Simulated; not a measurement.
{"formula": "Cs2TlAsF6", "space_group": "Fm-3m", "property": "refractive index and optical absorption", "method": {"name": "r²SCAN with spin–orbit coupling, by independent particles, with the shift that would give HSE06's gap without the coupling, and without excitons, local fields or phonons", "program": "dft", "known_error": "In our tests it missed 15 measured gaps of compounds of Tl, Pb or Bi by 0.4 eV on average, mostly too low, and eight refractive indices were 4% too high."}, "notes": ["Each transition is smeared by 0.1 eV, which limits how well an onset is placed.", "In our tests on five halides of Tl or Pb, HSE06's gap with the coupling was 0.4 to 1.0 eV narrower than the measured one.", "The remaining notes are on the crystal's structure and ground state.", "Without spin–orbit coupling, the gap in r²SCAN of a halide of Tl or Pb is typically about 10% too narrow.", "With spin–orbit coupling a gap in r²SCAN is usually too narrow, so it needn't be nearer the real one than the gap without."], "values": {"refractive_index_at_long_wavelengths": 1.77, "electronic_permittivity": 3.13, "refractive_index_at_589_nm": 1.83, "abbe_number": 14, "onset_of_direct_absorption_at_1_per_μm_eV": 2.96, "onset_above_band_gap_eV": 0.07, "onset_of_direct_absorption_at_10_per_μm_eV": 4.04, "direct_absorption_at_589_nm_per_μm": 0, "efficiency_of_an_ideal_solar_cell_0.5_μm_thick_by_direct_absorption_percent": 4.8}, "structure": {"cell": {"a": 9.413}, "sites": [["Cs", "8c", 0.25, 0.25, 0.25], ["Tl", "4a", 0, 0, 0], ["As", "4b", 0.5, 0.5, 0.5], ["F", "24e", 0.2817, 0, 0]], "relaxed_in": "r²SCAN", "starting_structure": "a calculated one from the Materials Project"}, "ground_state": {"method": "r²SCAN", "program": "dft", "energy_above_hull_meV_per_atom": 74, "magnetic_order": "none"}, "notes_on_the_results": {"notes": ["Every transition is moved up by 0.65 eV, which without the coupling would make the least direct gap 3.48 eV, as in HSE06. The coupling narrows r²SCAN's least direct gap by 0.59 eV, to 2.24 eV, which the shift makes 2.89 eV. It narrows r²SCAN's band gap by 0.59 eV, and the same change turns the 3.48 eV in HSE06 into 2.89 eV.", "Up to 10 eV, the mean ε₂, smoothed by 0.1 eV, has peaks of 2.8 at 5.1 eV, 2.1 at 6.2 eV, 2.1 at 6.7 eV and 1.9 at 8.7 eV.", "Sunlight (AM1.5G) offers 2.5 mA/cm² above the band gap of 2.89 eV, of which a film 500 nm thick on a mirror, with no reflection at its front, absorbs 2.0. With only the radiative loss of a perfect absorber with that gap, a film's efficiency would be 4.8%.", "Without the coupling, by the same functional and shift, absorption would reach 1 per μm at 3.48 eV, which is at its band gap of 3.48 eV; the index at 589 nm would be 1.81; the Abbe number would be 18.0; a film's efficiency would be 1.3%."]}, "run_times": {"this_property": ["r²SCAN single point (10 atoms, 4×4×4 k-mesh): 4 s on 4 vCPUs (Intel Xeon).", "HSE06 single point (10 atoms, 4×4×4 k-mesh): 9 s on 16 vCPUs (AMD EPYC).", "r²SCAN+SOC single point with band energies (10 atoms, 4×4×4 k-mesh, with a search for the band edges over many further k-points): 4 s on 16 vCPUs (AMD EPYC).", "r²SCAN+SOC single point with independent-particle optics (10 atoms, 5×5×5 k-mesh, 30×30×30 k-mesh for the optics, 170 bands): 8.5 min on 16 vCPUs (Intel Xeon).", "r²SCAN single point with independent-particle optics (10 atoms, 5×5×5 k-mesh, 30×30×30 k-mesh for the optics, 85 bands): 55 s on 16 vCPUs (Intel Xeon).", "r²SCAN single point with independent-particle optics (10 atoms, 5×5×5 k-mesh, 85 bands, k·p interpolation between the k-points): 14 s on 4 vCPUs (Intel Xeon).", "Together these used 2.6 vCPU-hours."]}}